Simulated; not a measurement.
{"formula": "Rb3Tl2I5", "space_group": "C2/m", "property": "point defect", "of": {"defect": "Pb on Tl's site"}, "method": {"name": "r²SCAN+rVV10 supercell at one k-point, searched from several starting structures in PBEsol, corrected for its size, and set against HSE06's band edges", "program": "VASP 6.6.1, with our DFT code for the band edges and the permittivity, and pydefect 0.10.1 for the correction"}, "notes": ["Charges from +1 to −3 were calculated, in a supercell of 50 atoms whose images lie 12.4 Å apart. There, at one mean-value k-point, away from Γ, VASP relaxed 22 defect structures with PBEsol, and then, with r²SCAN+rVV10, the best at each charge that the defect held. A relaxation stops, often at its first step in the second functional, once it is predicted to gain under 4 meV more in the first or 8 meV in the second, and that gain is counted. One that runs out of steps may have up to 50 meV left. The size correction (after Kumagai and Oba) uses a static permittivity of 6.9 to 8.9 by axis.", "The remaining notes are on the crystal's structure and ground state.", "Without spin–orbit coupling, the gap in r²SCAN+rVV10 of a halide of Tl or Pb is typically about 10% too narrow.", "With spin–orbit coupling a gap in r²SCAN+rVV10 is usually too narrow, so it needn't be nearer the real one than the gap without."], "values": {"host_band_gap_eV": 3.81, "stable_charges": [1, 0, -1, -2], "transition_levels": [{"charges": "+1/0", "above_valence_band_eV": 2.88, "below_conduction_band_eV": 0.92}, {"charges": "0/-1", "above_valence_band_eV": 2.94, "below_conduction_band_eV": 0.86}, {"charges": "-1/-2", "above_valence_band_eV": 3.64, "below_conduction_band_eV": 0.17}], "formation_energy_with_fermi_level_at_valence_band_top_eV": {"+1": -1.59, "0": 1.29, "-1": 4.23, "-2": 7.87, "-3": 11.95}, "formation_energy_with_fermi_level_in_mid_gap_eV": 0.31, "growth_for_these_energies": {"favours_the_defect": "most", "chemical_potentials_from_elements_at_0_K_eV": {"Pb": 0.0, "Tl": -0.26}, "in_equilibrium_with": ["the phases into which the crystal would decompose, in its place", "elemental Pb", "solid RbI from the Materials Project", "solid TlI from the Materials Project", "solid Rb₄PbI₆ (structure by analogy)"]}, "unpaired_electrons": {"+1": 0, "0": 1, "-1": 2, "-2": 1}, "capture_of_a_carrier": {"charge_before": 0, "captures": "hole", "zero_phonon_line_eV": 2.88, "relaxation_energy_eV": 0.94, "mean_phonon_energy_meV": 7, "huang_rhys_factor": 129.8, "classical_barrier_to_nonradiative_capture_eV": 1.0, "emission_peak_if_radiative_eV": 1.94, "emission_width_at_300_K_eV": 0.52}}, "structure": {"cell": {"a": 16.777, "b": 5.072, "c": 12.377, "beta": 119.38}, "sites": [["Rb", "2a", 0, 0, 0], ["Rb", "4i", 0.2038, 0, 0.7958], ["Tl", "4i", 0.4021, 0, 0.5961], ["I", "2c", 0, 0, 0.5], ["I", "4i", 0.1962, 0, 0.3111], ["I", "4i", 0.402, 0, 0.1075]], "relaxed_in": "r²SCAN+rVV10", "starting_structure": "a calculated one from the Alexandria database"}, "ground_state": {"method": "r²SCAN+rVV10", "program": "our DFT code", "energy_above_hull_meV_per_atom": 13, "magnetic_order": "none"}, "notes_on_the_results": {"notes": ["Aligned by the mean electrostatic potential, HSE06's valence-band top lies 0.22 eV below r²SCAN+rVV10's, and its conduction-band bottom 0.19 eV above r²SCAN+rVV10's, whose gap is 3.40 eV with the supercell's settings. These values leave out spin–orbit coupling, which narrows the ground state's gap by 0.44 eV. Unless it is said below, a deep level stays put while those edges move, so its depth changes by that edge's shift.", "At a charge of +1, it has 6 I at 3.24 to 3.29 Å, where Tl had 6 I at 3.52 Å. At a charge of 0, with one unpaired electron and 75% of the atoms' spin on one Pb, it has 6 I at 3.31 to 3.87 Å, where Tl had 6 I at 3.52 Å. At a charge of −1, with two unpaired electrons and 65% of the atoms' spin on one Pb, it has 2 I at 3.24 Å and 1 Tl at 3.28 Å, where Tl had 6 I at 3.52 Å (of which 4 I are now 4.17 to 4.75 Å away), and lies 1.5 Å off the site. At a charge of −2, with one unpaired electron and 68% of the atoms' spin on one Pb, it has 1 I at 3.04 Å and 2 Tl at 3.28 to 3.31 Å, where Tl had 6 I at 3.52 Å (of which 5 I are now 4.10 to 5.10 Å away), and lies 1.5 Å off the site, and one I atom has moved 1.1 Å away from the defect's site.", "These energies put the crystal 13 meV per atom above its competing phases of other formulas, which is within the functional's error, so it is taken as level with them, which narrows the chemical potentials' range or fixes them.", "At a charge of 0 the defect can capture a hole from the valence-band top, which frees 2.88 eV. The atoms then move, by 12.4 amu^½ Å in mass-weighted distance, and give 0.94 eV to phonons, so the emission peaks at 1.94 eV. Of that relaxation, 0.25 eV is the correction for the cell's size, mostly for the ions' polarisation beyond it. The motion and its forces are only those within the cell. By the forces that set off that motion, the phonons' mean energy is 7 meV, and so the Huang–Rhys factor is 130. That makes the band 0.19 eV wide at half its height in the cold, and 0.52 eV at 300 K. The two states' parabolas cross 1.0 eV up, which is the classical barrier to capture without light. Any error in HSE06's gap passes into these energies. Stiff modes rule the phonons' mean energy, so the Huang–Rhys factor is a lower bound. The hole is taken from its band's edge, though by this method it first traps itself in this crystal, by 0.43 eV, which would lower the zero-phonon line by as much. In our tests in GaN, this method's emission peaks were 0.15 to 0.9 eV too low.", "At a charge of −3 at least one starting structure didn't settle, or rearranged the whole cell, and is left out. Spin–orbit coupling is left out, and could move a level in the 6p shell of Pb by half an eV or more, though hardly one in its 6s shell. That near the conduction-band bottom, and at so high a charge, (−1/−2) may not lie in the gap at all, given the error of the correction for the cell's size.", "I₂ is taken as no richer than at 1000 K and 1 bar, and all else is at 0 K. With the Fermi level less than 1.59 eV above the valence-band top its energy is below zero, so it would form until it had pushed the Fermi level back.", "At a charge of −3, where it isn't stable, the last carriers may be the band's own, which only so small a cell holds near the defect. The size correction reaches 1.5 eV, so the energy at a charge of −3 is less sure. The level (−1/−2) lies inside r²SCAN's own conduction band, and would leave the gap if it moved with that edge to HSE06's. By this method, the last electron at a charge of −2 is bound hardly more deeply, if at all, than one that traps itself in the perfect crystal, which gains 0.31 eV with its self-interaction avoided. So it may belong or pass to the host, and that charge may not be stable. The charge 0 is stable by only 0.03 eV, which is within this method's error, so it may not be stable at all. Each charge's spin was chosen at a k-point that splits degenerate levels, and in PBEsol unless another came close there, so a higher one may be the true one. Only the nearest neighbours are listed, so longer bonds may be left out. In such a compound of Tl, HSE06's gap may be too wide as well as too narrow, and the levels' depths err with it. The edges' error also passes into the formation energies of charged states, and of those with a shallow or localised carrier."], "on_the_method": {"known_error": "Twenty donors' levels were 0.15 eV from measured ones on average, but the seven deeper than 0.1 eV were 0.4 off and the worst 1.4; formation energies were 0.5 eV off for Schottky and Frenkel pairs, nearly all in halides, and a like calculation of neutral oxygen vacancies was 0.8 eV off."}}, "run_times": {"this_property": ["Our DFT code, r²SCAN single point, 2 runs (10 atoms): 10 s (20 k-points) and 22 s (108 k-points) on 4 vCPUs (Intel Xeon).", "Our DFT code, r²SCAN single point with band energies (10 atoms, 20 k-points, bands at 62 k-points): 12 s on 16 vCPUs (Intel Xeon).", "Our DFT code, r²SCAN single point with band energies, 2 runs (10 atoms): 16 s (54 k-points, bands at 4 k-points) and 44 s (20 k-points, bands at 44 k-points) on 4 vCPUs (Intel Xeon).", "Our DFT code, HSE06 single point with band energies (10 atoms, 16 k-points, bands at 4 k-points): 77 s on 16 vCPUs (AMD EPYC).", "Our DFT code, r²SCAN DFPT Γ-point phonons, permittivity and Born charges with their ground state (10 atoms, 20 k-points, further k-points of its own for the field's response): 71 s on 16 vCPUs (Intel Xeon).", "pydefect, finite-size charge corrections, 25 runs: 1 to 4 s each on 4 vCPUs, summing to 59 s.", "Its runs, timed or not, include those on the perfect crystal, and any on an element, but not those behind its hull of competing phases."]}}